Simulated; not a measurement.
{"formula": "In2SnTe", "space_group": "I-42d", "property": "Seebeck coefficient against doping and temperature", "of": {"carriers": "holes"}, "method": {"name": "Boltzmann equation at a constant relaxation time, on r²SCAN's bands with spin–orbit coupling and without rVV10", "program": "The DFT code and BoltzTraP2 26.3.1", "known_error": "In our tests on six undoped semimetals at 300 K, it had the wrong sign in four, and missed the measured coefficients by 9 to 177 μV/K. In later tests with the DFT code on ScAs and WSi₂, whose bands overlap by over 1 eV, it had the right signs, and missed their small coefficients by up to 7 μV/K. In our tests on 18 doped crystals with gaps under 1 eV in r²SCAN, it missed 76 measured coefficients by 24 μV/K in the median, and nine in ten by under 100."}, "notes": ["BoltzTraP2 interpolated the bands from 157 k-points that symmetry leaves distinct, and misses further points near the edges by about 3 meV.", "The undoped values hang on the gap, and the coefficient above all on the assumption that electrons and holes have the same relaxation time.", "Each mass is that of one parabolic band with as many holes and the same conductivity or Seebeck coefficient. Those are of the holes alone, and count the undoped crystal's own among them.", "The values without an axis are for grains of all orientations side by side.", "While one sign of carrier conducts, the coefficient depends on how the relaxation time changes with energy, and not on its length. The second set of values has scattering in proportion to the density of states, which in doped crystals missed measurements by more, nearly always falling short, and sometimes had the wrong sign.", "Doping only moves the Fermi level in the static crystal's bands, which is crude at 10²¹ per cm³. Phonon drag and polarons are left out, and whether the crystal can be so doped or so heated isn't calculated.", "The remaining notes are on the crystal's structure and ground state.", "With spin–orbit coupling a gap in r²SCAN+rVV10 is usually too narrow, so it needn't be nearer the real one than the gap without."], "caution": "Some of these results are doubtful; see the notes after them.", "values": {"net_doping_per_cm3": [1e+18, 1e+19, 1e+20, 1e+21], "seebeck_coefficient_microvolt_per_K": {"300 K": [4, 210, 97, 36], "600 K": [-47, 145, 173, 69], "900 K": [-65, 39, 214, 96]}, "seebeck_coefficient_with_scattering_by_density_of_states_microvolt_per_K": {"300 K": [-58, -169, -6, 3], "600 K": [-16, -69, -163, 5], "900 K": [-12, -33, -132, -28]}, "seebeck_coefficient_by_axis_microvolt_per_K": {"a": {"300 K": [5, 210, 97, 34], "600 K": [-47, 145, 172, 64], "900 K": [-67, 37, 212, 91]}, "c": {"300 K": [3, 209, 98, 39], "600 K": [-47, 144, 175, 76], "900 K": [-62, 43, 220, 106]}}, "conductivity_over_relaxation_time_1e18_per_ohm_m_s": {"300 K": [0.28, 0.61, 5.2, 40], "600 K": [0.89, 0.88, 4.9, 38], "900 K": [1.8, 1.6, 4.7, 35]}, "conductivity_over_relaxation_time_by_axis_1e18_per_ohm_m_s": {"a": {"300 K": [0.27, 0.6, 5.1, 38], "600 K": [0.87, 0.86, 4.8, 36], "900 K": [1.8, 1.5, 4.6, 33]}, "c": {"300 K": [0.29, 0.63, 5.4, 42], "600 K": [0.93, 0.92, 5.1, 41], "900 K": [1.9, 1.6, 4.9, 39]}}, "undoped_seebeck_coefficient_microvolt_per_K": {"300 K": -67, "600 K": -68, "900 K": -75}, "undoped_seebeck_coefficient_with_scattering_by_density_of_states_microvolt_per_K": {"300 K": -22, "600 K": -9, "900 K": -10}, "undoped_seebeck_coefficient_by_axis_microvolt_per_K": {"a": {"300 K": -66, "600 K": -68, "900 K": -76}, "c": {"300 K": -68, "600 K": -67, "900 K": -72}}, "undoped_conductivity_over_relaxation_time_1e18_per_ohm_m_s": {"300 K": 0.38, "600 K": 0.99, "900 K": 1.9}, "undoped_conductivity_over_relaxation_time_by_axis_1e18_per_ohm_m_s": {"a": {"300 K": 0.37, "600 K": 0.96, "900 K": 1.9}, "c": {"300 K": 0.39, "600 K": 1.0, "900 K": 2.0}}, "undoped_carriers_of_each_sign_per_cm3": {"300 K": 3.3e+17, "600 K": 1.6e+18, "900 K": 4.6e+18}, "fermi_level_below_the_valence_band_top_eV": {"300 K": [-0.06, 0.0, 0.1, 0.36], "600 K": [-0.15, -0.07, 0.07, 0.34], "900 K": [-0.22, -0.16, 0.03, 0.32]}, "conductivity_mass_in_electron_masses": {"300 K": [0.5, 0.51, 0.54, 0.71], "600 K": [0.55, 0.55, 0.58, 0.75], "900 K": [0.6, 0.61, 0.63, 0.81]}, "seebeck_mass_in_electron_masses": {"300 K": [0.68, 0.69, 0.75, 1.2], "600 K": [0.78, 0.78, 0.85, 1.2], "900 K": [0.89, 0.89, 0.94, 1.1]}, "highest_power_factor_over_relaxation_time_1e10_W_per_m_K2_s": {"300 K": 5.6, "600 K": 19, "900 K": 34}, "doping_at_that_power_factor_per_cm3": {"300 K": 5e+20, "600 K": 5e+20, "900 K": 6e+20}, "seebeck_coefficient_at_that_power_factor_microvolt_per_K": {"300 K": 49, "600 K": 92, "900 K": 124}, "with_a_coefficient_of_at_least_100_microvolt_per_K": {"highest_power_factor_over_relaxation_time_1e10_W_per_m_K2_s": {"300 K": 5.0, "600 K": 19}, "doping_at_that_power_factor_per_cm3": {"300 K": 9e+19, "600 K": 4e+20}, "seebeck_coefficient_at_that_power_factor_microvolt_per_K": {"300 K": 103, "600 K": 101}}, "gap_of_these_bands_eV": 0.01}, "structure": {"cell": {"a": 6.566, "c": 13.315}, "sites": [["In", "8d", 0.2298, 0.25, 0.125], ["Sn", "4a", 0, 0, 0], ["Te", "4b", 0, 0, 0.5]], "relaxed_in": "r²SCAN+rVV10", "starting_structure": "a calculated one from the Alexandria database"}, "ground_state": {"method": "r²SCAN+rVV10", "program": "dft", "energy_above_hull_meV_per_atom": 21, "magnetic_order": "none"}, "notes_on_the_results": {"notes": ["The undoped crystal's own electrons and holes change the coefficient by 10 μV/K or more up to 10¹⁹ per cm³ at 300 K, up to 10¹⁹ at 600 K and up to 10²⁰ at 900 K, and the second set's often at heavier doping and lower temperature too. Those values, of which some even have their sign reversed, hang on the gap, and on giving electrons and holes the same relaxation time. r²SCAN usually makes a gap too narrow. HSE06 gives these bands a gap of 0.19 eV.", "The bands have next to no gap or overlap, against a gap of 0.13 eV without spin–orbit coupling. A narrow gap or an overlap can change much with the method, and these results with it.", "Within 0.3 eV of their top, the valence bands have maxima at Γ (one valley) and at Γ (one valley, 0.04 eV lower).", "The highest power factor is sought among the dopings of 10¹⁷ to 10²¹ per cm³ that give the coefficient the carriers' own sign, and leave the Fermi level within 0.5 eV of the gap. At 300 and 600 K its coefficient is under 100 μV/K in size, so the carriers' own conduction of heat would leave a poor thermoelectric.", "The remaining notes are on the crystal's structure and ground state.", "In r²SCAN+rVV10, a gap as narrow as this crystal's is often half the real one, or less."]}, "run_times": {"this_property": ["r²SCAN single point, 2 runs (8 atoms): 11 s (32 k-points) and 16 s (147 k-points) on 4 vCPUs (AMD EPYC).", "r²SCAN single point with band energies, 3 runs (8 atoms, 75 k-points): from 10 s (bands at 3 k-points) to 28 s (bands at 61 k-points) on 4 vCPUs (AMD EPYC), summing to 50 s.", "r²SCAN+SOC single point with band energies, 4 runs (8 atoms, 75 k-points): from 16 s (bands at 23 k-points) to 43 s (bands at 69 k-points) on 16 vCPUs (AMD EPYC), summing to 1.9 min.", "BoltzTraP2, band interpolation and Boltzmann transport (8 atoms, 12 bands, 157 irreducible k-points): 6 s on 4 vCPUs (AMD EPYC).", "BoltzTraP2, band interpolation and search for valleys (8 atoms, 12 bands, 157 irreducible k-points): 6 s on 4 vCPUs (AMD EPYC).", "Together these used 36 vCPU-minutes."]}}